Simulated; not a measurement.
{"formula": "BaTiO3", "space_group": "P4mm", "property": "Bader charges", "method": {"name": "r²SCAN, with Bader's analysis of the density", "program": "our DFT code", "known_error": "In our tests on over 100 crystals, our DFT code's and VASP's mean charges of an element differed by 0.01 e in the median, and by about 0.3 e at most, in perchlorates, where our DFT code's match a calculation with all the electrons."}, "notes": ["A Bader charge is not an oxidation state: in a salt it's usually smaller, and in an alloy it also counts how the atoms share the space.", "Our own script averages the atoms' charges, and gives any maximum of the density on a bond between two like atoms of a non-metal or metalloid to those atoms.", "The remaining notes are on the crystal's structure and ground state.", "The gap in r²SCAN is typically 20 to 30% too narrow, by our tests."], "values": {"mean_charges_e": {"Ba": 1.58, "Ti": 2.3, "O": -1.29}, "mean_basin_volumes_Å3": {"Ba": 20.5, "Ti": 7.1, "O": 12.4}}, "structure": {"cell": {"a": 3.972, "c": 4.113}, "sites": [["Ba", "1a", 0, 0, 0], ["Ti", "1b", 0.5, 0.5, 0.4819], ["O", "1b", 0.5, 0.5, 0.0391], ["O", "2c", 0.5, 0, 0.5221]], "relaxed_in": "r²SCAN", "starting_structure": "a measured one from the Crystallography Open Database"}, "ground_state": {"method": "r²SCAN", "program": "our DFT code", "energy_above_hull_meV_per_atom": 0, "magnetic_order": "none"}, "run_times": {"this_property": ["Our DFT code, r²SCAN single point with Bader charges (5 atoms, 588 k-points): 7 s on 4 vCPUs (Intel Xeon)."]}}